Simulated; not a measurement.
{"formula": "AgAl3As2Te2", "space_group": "P-4m2", "property": "Pockels effect", "method": {"name": "r²SCAN perturbation theory for χ⁽²⁾, the Raman tensors and the Born charges, and r²SCAN+rVV10 finite displacements for the vibrations at Γ, in a clamped cell at 0 K and at low optical frequency", "program": "The DFT code, with our own scripts for combining those by Veithen, Gonze and Ghosez's formula", "known_error": "In our tests on three crystals whose gaps in r²SCAN are under 1.5 eV, CdSe's r was 0.9 times the measured one, GaAs's 1.4 times, and CuCl's had the wrong sign."}, "notes": ["r is in Voigt's notation, with x, y and z along a, b and c. Symmetry gives the entries that aren't listed, and all change sign in the inverted crystal.", "Each largest value is over all polarisations of the light and directions of the field. The field's sense, which isn't given, is the one that makes r positive, and its parts' signs follow that.", "A field E changes the refractive index n by −n³rE/2.", "The values leave out spin–orbit coupling.", "The remaining notes are on the crystal's structure and ground state.", "r²SCAN+rVV10 puts Cu's and Ag's filled d levels too high, so such a compound's gap is typically 0.6 to 1.1 eV too narrow, and can close."], "structure": {"cell": {"a": 4.123, "c": 12.369}, "sites": [["Ag", "1a", 0, 0, 0], ["Al", "1d", 0, 0, 0.5], ["Al", "2f", 0.5, 0.5, 0.2775], ["As", "2g", 0, 0.5, 0.3886], ["Te", "2g", 0, 0.5, 0.8522]], "relaxed_in": "r²SCAN+rVV10", "starting_structure": "a calculated one, made by putting other elements into a structure from the Materials Project or the Crystallography Open Database and relaxing it with the learned potential PET-OMat"}, "values": {"largest_r_pm_per_V": 1.46, "largest_n3r_pm_per_V": 33.2, "largest_n3r_over_the_permittivity_along_the_field_pm_per_V": 3.39, "of_the_largest_r": {"light_polarised": "at θ = 54° from z and φ = 0° from x", "field": "at θ = 56° from z and φ = 0° from x", "electrons_part_pm_per_V": 1.64, "ions_part_pm_per_V": -0.18, "clamped_permittivity_along_the_field": 9.8, "vibrations_that_give_most": [{"frequency_cm-1": 336, "part_pm_per_V": -0.29, "kinetic_energy": "73% on Al and 27% on As"}, {"frequency_cm-1": 127, "part_pm_per_V": 0.19, "kinetic_energy": "57% on Te and 40% on Ag"}, {"frequency_cm-1": 357, "part_pm_per_V": -0.11, "kinetic_energy": "78% on Al and 20% on As"}]}, "r_pm_per_V": {"r51": -1.28, "r13": -1.24}, "electrons_parts_pm_per_V": {"r51": -1.4, "r13": -1.47}, "ions_parts_pm_per_V": {"r51": 0.12, "r13": 0.23}, "refractive_indices_for_light_polarised": {"across c": 2.805, "along c": 2.877}}, "ground_state": {"method": "r²SCAN+rVV10", "program": "dft", "energy_above_hull_meV_per_atom": 32, "magnetic_order": "none"}, "notes_on_the_results": {"notes": ["The electrons' response keeps r²SCAN's own gap, which is about 1.2 eV on its k-mesh, though a mesh can miss the band edges. The cell is clamped, as above its acoustic resonances, so the part that a piezoelectric strain adds is left out.", "The product n³r is largest for about the same light and field as r.", "The ratio of n³r to the clamped permittivity along the field is largest for about the same light and field as r."]}, "run_times": {"this_property": ["r²SCAN DFPT Raman tensors and χ⁽²⁾ with their ground state (8 atoms, 72 k-points, 845-point k-mesh for the density and further k-points of its own for the field's response): 3.4 min on 16 vCPUs (AMD EPYC).", "r²SCAN+rVV10 finite-difference Γ-point phonons with their ground state (8 atoms, 128 k-points): 50 s on 16 vCPUs (AMD EPYC).", "r²SCAN DFPT permittivity and Born charges with their ground state (8 atoms, 128 k-points, 432-point k-mesh for the density and further k-points of its own for the field's response): 34 s on 16 vCPUs (AMD EPYC).", "Together these used 76 vCPU-minutes."]}}